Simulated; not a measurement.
{"material": "amorphous Si₆₈Ca₃₂ oxynitride with 23% N", "nominal_atomic_percent": {"Ca": 12.77, "N": 13.82, "O": 46.28, "Si": 27.13}, "how_its_cells_were_made": "The learned potential PET-MAD-S 1.6 cooled 6 melts of about 102 atoms (starting temperature 3700 to 4400 K) at 81 to 96 K/ps, with its pressure corrected to DFT's, to 45% of their starting temperature, and then to 300 K in a few ps. VASP, in r²SCAN+rVV10 without spin, then relaxed each glass's atoms and volume at 0 K. Springs kept the hot anions from pairing. So fast a quench leaves more disorder than a real glass has, and the composition may really crystallise or unmix.", "cell": "Number 4 of 6. One cell's values scatter about the glass's.", "atoms_in_the_cell": {"Ca": 13, "N": 14, "O": 48, "Si": 28}, "structure": {"method": "A learned potential's quench, last relaxed in r²SCAN+rVV10 by our DFT code.", "cubic_cell_side_angstrom": 11.159, "positions_angstrom": {"Ca": [[9.4, 8.11, 5.1], [7.4, 6.21, 7.77], [9.67, 4.38, 10.03], [10.91, 2.02, 2.59], [10.8, 0.93, 10.6], [4.73, 3.67, 6.19], [4.64, 0.28, 10.17], [1.76, 6.5, 9.72], [1.62, 7.55, 4.13], [2.73, 0.82, 2.13], [6.2, 2.69, 1.57], [10.88, 2.25, 7.24], [0.51, 9.81, 7.59]], "N": [[8.05, 10.04, 1.64], [9.62, 10.96, 3.73], [2.87, 5.53, 5.46], [7.62, 4.51, 1.93], [3.9, 7.89, 4.56], [3.76, 1.12, 8.13], [5.57, 5.81, 5.93], [9.91, 8.2, 2.75], [3.14, 2.95, 10.09], [3.79, 5.66, 10.26], [1.05, 2.01, 9.14], [6.64, 0.21, 3.77], [6.08, 0.32, 0.98], [7.16, 8.59, 7.83]], "O": [[7.6, 4.5, 9.3], [6.03, 7.24, 9.9], [8.53, 0.46, 10.6], [3.02, 10.59, 0.38], [11.07, 10.03, 9.79], [4.02, 10.67, 3.76], [6.98, 3.15, 7.18], [4.67, 9.31, 8.92], [5.58, 9.11, 2.57], [10.09, 4.1, 3.49], [0.67, 3.81, 5.57], [7.04, 3.96, 4.72], [8.07, 10.06, 5.69], [1.22, 2.14, 0.78], [10.71, 10.29, 1.19], [6.75, 1.74, 9.24], [1.39, 8.44, 0.28], [4.58, 1.96, 3.05], [1.06, 5.64, 7.52], [9.7, 3.07, 1.08], [1.05, 0.57, 3.61], [3.51, 10.03, 6.71], [6.74, 9.81, 10.23], [9.43, 2.19, 8.98], [11.09, 0.41, 6.09], [7.87, 7.12, 1.21], [0.46, 9.33, 4.88], [8.22, 1.59, 5.38], [5.98, 10.96, 7.08], [5.69, 3.48, 10.67], [2.87, 8.86, 2.39], [8.38, 11.12, 8.0], [5.04, 3.95, 8.45], [10.04, 5.71, 1.42], [2.12, 8.59, 8.54], [10.72, 6.04, 5.44], [3.99, 8.09, 0.15], [5.49, 6.12, 1.13], [2.54, 3.41, 7.27], [6.57, 6.41, 3.45], [10.63, 7.94, 7.11], [10.06, 7.93, 0.03], [9.37, 3.71, 6.01], [4.61, 1.25, 5.58], [0.8, 4.48, 10.49], [3.99, 7.41, 7.21], [8.17, 6.26, 5.53], [9.72, 5.65, 8.11]], "Si": [[10.75, 6.37, 7.16], [6.83, 5.68, 4.88], [5.01, 0.8, 4.06], [7.84, 3.1, 5.84], [8.15, 0.16, 4.61], [1.49, 3.03, 10.55], [4.83, 6.74, 10.94], [3.53, 8.8, 7.82], [6.9, 6.02, 1.92], [9.58, 9.81, 2.37], [4.34, 4.13, 9.98], [7.35, 10.1, 7.19], [6.49, 10.45, 2.31], [2.85, 9.05, 0.75], [4.14, 6.68, 5.72], [6.19, 8.69, 9.18], [0.11, 10.88, 4.63], [6.52, 3.38, 8.99], [9.47, 7.26, 1.42], [1.87, 4.67, 6.42], [8.25, 1.12, 9.1], [10.42, 4.48, 5.04], [2.64, 2.26, 8.55], [9.25, 4.36, 1.95], [11.1, 9.18, 11.12], [7.41, 10.73, 0.21], [4.19, 9.02, 3.44], [4.41, 0.24, 6.91]]}}, "density": {"method": "The volume that VASP's r²SCAN+rVV10 gave after the learned potential's quench.", "known_error": "It was 4% from the measured density (root mean square) in 45 oxide glasses and dense films.", "g_per_cm3": 2.71}, "thermal_conductivity": {"method": "Calculated by the harmonic theory of Allen and Feldman, in r²SCAN+rVV10 without spin, by our plane-wave PAW DFT code. That relaxed the cell's atoms again at its volume, to 0.003 eV/Å, and found its force constants by perturbation theory, at 500 eV and Γ. They were interpolated to 4×4×4 wavevectors, with the long-ranged forces of the Born charges. A mode's diffusivity sums its couplings to the others by the heat flux, and we gave that sum's delta function a Gaussian's standard deviation of 1.4 meV, which is four spacings of the lower half of the modes. The modes have Bose–Einstein statistics, and the structure is frozen at every temperature. Anharmonicity, the long free paths of sound waves, any electrons' heat and a film's interfaces are left out.", "known_error": "It usually reads low, and it failed its check on films. For about 55 bulk oxide glasses at room temperature, it gave a median 0.8 of the measured value, and 0.65 to 1.1 for eight in ten. About a quarter of those were measured as diffusivities, which we multiplied by our own heat capacities. For 19 oxide and nitride films the median was 0.8 too, but that range was 0.5 to 1.6, and it predicted the changes between one laboratory's films no better than assuming none. In–Zn and In–Ga–Zn oxides read 0.45 to 0.75, and no oxide of Hf or Zr could be checked. Other temperatures are nearly unchecked, and the cold values can be much lower still, as Si₃N₄'s was at 100 K.", "at_300_k_w_per_m_k": 0.901, "along_x_y_and_z_at_300_k_w_per_m_k": [0.92, 0.846, 0.938], "by_temperature_w_per_m_k": {"100 K": 0.456, "150 K": 0.635, "200 K": 0.755, "250 K": 0.84, "300 K": 0.901, "400 K": 0.984, "500 K": 1.03, "600 K": 1.07}}, "dielectric_response": {"method": "Perturbation theory in r²SCAN+rVV10 by our DFT code, on a shifted 2×2×2 mesh, with the ions' part from the harmonic modes at Γ. One soft mode can dominate that part in a cell.", "known_error": "These weren't themselves checked against measurements. In 356 oxide cells both constants were a median 2% above those of a method in VASP, whose static constant erred by about 25% against measured oxides. That one was 1.6 to 1.8 times too high for five of nine films with much La or Zr, and only 0.4 to 0.6 of the four highest measured constants, those of Nb₂O₅, SrTa₂O₆, LaLuO₃ and a bismuth borate.", "electronic_dielectric_constant": 2.82, "static_dielectric_constant": 7.82, "mean_born_charges_e": {"Ca": 2.37, "N": -2.15, "O": -1.83, "Si": 3.11}}, "run_times": ["r²SCAN+rVV10 relaxation, perturbation theory with a field and Allen–Feldman sums in our DFT code (103 atoms): 546 s on 16 vCPUs (AMD EPYC)."]}